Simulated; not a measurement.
{"material": "monolayer WSSe (S side down) on Mo(110)", "family": "contacts to monolayer semiconductors", "design": {"channel": "S-down-WSSe", "contact": "Mo", "face": null}, "system": "monolayer WSSe (S side down) on Mo(110)", "channel": "WSSe (S side down)", "contact": "Mo", "contact_structure": "bcc", "contact_face": "(110)", "method": "One unstrained sheet on a slab of the contact, relaxed in r²SCAN+rVV10 by our DFT code, with 0.1 eV of Gaussian smearing, from a structure that the learned potential PET-MAD had chosen and relaxed. The free sheet's HSE06 band edges, with spin–orbit shifts from r²SCAN in VASP, are placed by the electrostatic potential at the sheet's innermost atoms. The values are the cells' weighted mean.", "check_against_measurements": {"summary": "Against published spectra of 18 monolayers on clean conductors (such as those of Bruix et al.), hole barriers were 0.20 eV off (root mean square, and 0.64 at worst), and the change from one channel to another 0.13 eV off, while three monolayer transistors' electron barriers (Xing et al. and Liu et al.) were 0.16 to 0.63 eV under the calculated ones. The change from one contact to another is much less sure: in those spectra it was 0.23 eV off, no better than predicting no change (0.20), and in devices, mostly of thicker flakes that were calculated as one sheet, it was 0.34 eV off against 0.42, a gain that rests on one laboratory's series, with only 5 of 14 large calculated changes measured at half their size or more. One more measured contact gave no result, as its relaxation didn't settle. A later comparison, with one spectrum each of MoSSe, WSSe, PtTe₂, phosphorene, arsenene and PbI₂ (such as that of Sakano et al.), was worse: their hole barriers were 0.38 eV off (0.73 for phosphorene), and a change of channel 0.41 eV, against 0.73 for predicting none. Beyond those, only the dichalcogenides of Mo and W, PtSe₂, InSe and GaSe were compared. The other properties, the metallic compounds and most of the other contacts weren't.", "properties": {"electron barrier": {"bar": "missed, with an error of 0.23 eV in a change of contact in spectra, against 0.20 for predicting no change, though it met the bar in devices and, over all the spectra, for a change of channel", "least_change_taken_as_resolved": "0.45 eV"}, "hole barrier": {"bar": "missed, with an error of 0.23 eV in a change of contact in spectra, against 0.20 for predicting no change, though it met the bar in devices and, over all the spectra, for a change of channel", "least_change_taken_as_resolved": "0.45 eV"}}, "failed": {"a barrier's change between two contacts, against spectra": "an error in a change of 0.23 eV, against a bar of 0.40 and 0.20 for predicting no change, though it beat that against devices"}}, "limits": "This is an ideal, clean and static contact to an undoped sheet, unlike a metal that is evaporated straight onto one. The free sheet's edges are moved rigidly, which leaves out the contact's screening of the gap and the mixing of their states. Barriers read from transistors can be far lower. Only pure Fe, Co and Ni have spin, and no charge density wave is looked for, though a contact's free top layer can relax into one. The sheet can shift one thin slab's work function by up to about 0.3 eV.", "notes": ["its edges are moved with the potential at its middle, so once carriers enter a band that lies on one side, the barriers can be off by about 0.3 eV"], "caution": "Some of these results are doubtful; see the notes after them.", "definitions": "The electron barrier is the sheet's conduction edge less the Fermi level, and the hole barrier the Fermi level less its valence edge. The spacing is between the two facing planes of atoms. The work of separation parts the two without letting either relax.", "free_sheet": {"structure": "Janus 2H", "lattice_A": [3.233, 3.233], "ionisation_energy_eV": 5.964, "electron_affinity_eV": 4.034}, "values": {"electron_barrier_eV": 0.592, "hole_barrier_eV": 1.338, "work_function_of_slab_underside_eV": 4.681, "vacuum_level_change_on_adding_sheet_eV": -0.788, "rigid_work_of_separation_J_per_m2": 1.588, "spacing_between_outer_planes_A": 2.375}, "cells": [{"contact_thickness": "4 planes", "contact_strains": [0.0284, -0.0204], "area_A2": 63.36, "weight": 0.5, "values": {"electron_barrier_eV": 0.604, "hole_barrier_eV": 1.326, "work_function_of_slab_underside_eV": 4.678, "vacuum_level_change_on_adding_sheet_eV": -0.774, "rigid_work_of_separation_J_per_m2": 1.606, "spacing_between_outer_planes_A": 2.374}, "largest_force_eV_per_A": 0.023, "structure_from_learned_potential": {"cell_A": [[3.233, 0.0, 0.0], [-1.616, 19.599, 0.0], [0.0, 0.0, 26.238]], "symbols": ["W", "S", "Se", "W", "S", "Se", "W", "S", "Se", "W", "S", "Se", "W", "S", "Se", "W", "S", "Se", "W", "S", "Se", "Mo", "Mo", "Mo", "Mo", "Mo", "Mo", "Mo", "Mo", "Mo", "Mo", "Mo", "Mo", "Mo", "Mo", "Mo", "Mo", "Mo", "Mo", "Mo", "Mo", "Mo", "Mo", "Mo", "Mo", "Mo", "Mo", "Mo", "Mo", "Mo", "Mo", "Mo", "Mo", "Mo", "Mo", "Mo", "Mo"], "positions_A": [[0.683, 7.502, 17.533], [0.703, 9.334, 15.92], [0.727, 9.401, 19.176], [2.363, 10.311, 17.457], [2.427, 12.207, 15.893], [2.437, 12.16, 19.176], [0.848, 13.104, 17.49], [0.923, 15.002, 15.983], [0.904, 14.947, 19.23], [2.535, 15.898, 17.545], [2.551, 17.735, 15.963], [2.527, 17.793, 19.205], [0.9, 18.706, 17.488], [0.855, 20.574, 15.88], [0.837, 20.584, 19.159], [2.423, 21.512, 17.458], [2.338, 23.427, 15.952], [2.35, 23.344, 19.209], [0.707, 24.306, 17.534], [0.661, 26.167, 15.993], [0.687, 26.174, 19.238], [1.697, 2.184, 13.554], [-0.119, -0.004, 13.547], [1.852, 6.54, 13.594], [0.21, 4.359, 13.58], [1.643, 10.887, 13.556], [0.18, 8.714, 13.559], [1.382, 15.249, 13.59], [-0.158, 13.072, 13.557], [-0.221, 17.428, 13.58], [0.0, 2.178, 11.395], [1.616, 0.0, 11.395], [0.0, 6.533, 11.395], [1.616, 4.355, 11.395], [0.0, 10.888, 11.395], [1.616, 8.711, 11.395], [0.0, 15.244, 11.395], [1.616, 13.066, 11.395], [1.616, 17.421, 11.395], [1.616, 2.178, 9.139], [0.0, 0.0, 9.139], [1.616, 6.533, 9.139], [0.0, 4.355, 9.139], [1.616, 10.888, 9.139], [0.0, 8.711, 9.139], [1.616, 15.244, 9.139], [0.0, 13.066, 9.139], [0.0, 17.421, 9.139], [0.0, 2.178, 7.0], [1.616, 0.0, 7.0], [0.0, 6.533, 7.0], [1.616, 4.355, 7.0], [0.0, 10.888, 7.0], [1.616, 8.711, 7.0], [0.0, 15.244, 7.0], [1.616, 13.066, 7.0], [1.616, 17.421, 7.0]]}, "structure_after_dft": {"cell_A": [[3.233, 0.0, 0.0], [-1.616, 19.599, 0.0], [0.0, 0.0, 26.238]], "symbols": ["W", "S", "Se", "W", "S", "Se", "W", "S", "Se", "W", "S", "Se", "W", "S", "Se", "W", "S", "Se", "W", "S", "Se", "Mo", "Mo", "Mo", "Mo", "Mo", "Mo", "Mo", "Mo", "Mo", "Mo", "Mo", "Mo", "Mo", "Mo", "Mo", "Mo", "Mo", "Mo", "Mo", "Mo", "Mo", "Mo", "Mo", "Mo", "Mo", "Mo", "Mo", "Mo", "Mo", "Mo", "Mo", "Mo", "Mo", "Mo", "Mo", "Mo"], "positions_A": [[0.698, 7.49, 17.538], [0.687, 9.339, 15.912], [0.729, 9.399, 19.165], [2.356, 10.321, 17.454], [2.431, 12.232, 15.886], [2.443, 12.156, 19.185], [0.852, 13.109, 17.508], [0.91, 14.997, 15.986], [0.897, 14.948, 19.246], [2.527, 15.895, 17.557], [2.551, 17.737, 15.961], [2.522, 17.792, 19.208], [0.903, 18.705, 17.492], [0.88, 20.586, 15.864], [0.84, 20.582, 19.159], [2.438, 21.513, 17.462], [2.353, 23.425, 15.949], [2.362, 23.337, 19.22], [0.723, 24.303, 17.548], [0.687, 26.162, 15.991], [0.705, 26.169, 19.247], [1.722, 2.188, 13.532], [-0.077, 0.012, 13.554], [1.814, 6.545, 13.577], [0.192, 4.358, 13.582], [1.602, 10.898, 13.526], [0.131, 8.726, 13.565], [1.413, 15.25, 13.584], [-0.166, 13.069, 13.566], [-0.172, 17.44, 13.57], [0.0, 2.178, 11.386], [1.616, 0.0, 11.386], [0.0, 6.533, 11.386], [1.616, 4.355, 11.386], [0.0, 10.888, 11.386], [1.616, 8.711, 11.386], [0.0, 15.244, 11.386], [1.616, 13.066, 11.386], [1.616, 17.421, 11.386], [1.616, 2.178, 9.148], [0.0, 0.0, 9.148], [1.616, 6.533, 9.148], [0.0, 4.355, 9.148], [1.616, 10.888, 9.148], [0.0, 8.711, 9.148], [1.616, 15.244, 9.148], [0.0, 13.066, 9.148], [0.0, 17.421, 9.148], [0.0, 2.178, 7.022], [1.616, 0.0, 7.022], [0.0, 6.533, 7.022], [1.616, 4.355, 7.022], [0.0, 10.888, 7.022], [1.616, 8.711, 7.022], [0.0, 15.244, 7.022], [1.616, 13.066, 7.022], [1.616, 17.421, 7.022]]}}, {"contact_thickness": "5 planes", "contact_strains": [0.0284, -0.0204], "area_A2": 63.36, "weight": 0.5, "values": {"electron_barrier_eV": 0.581, "hole_barrier_eV": 1.349, "work_function_of_slab_underside_eV": 4.684, "vacuum_level_change_on_adding_sheet_eV": -0.802, "rigid_work_of_separation_J_per_m2": 1.57, "spacing_between_outer_planes_A": 2.377}, "largest_force_eV_per_A": 0.016, "structure_from_learned_potential": {"cell_A": [[3.233, 0.0, 0.0], [-1.616, 19.599, 0.0], [0.0, 0.0, 28.481]], "symbols": ["W", "S", "Se", "W", "S", "Se", "W", "S", "Se", "W", "S", "Se", "W", "S", "Se", "W", "S", "Se", "W", "S", "Se", "Mo", "Mo", "Mo", "Mo", "Mo", "Mo", "Mo", "Mo", "Mo", "Mo", "Mo", "Mo", "Mo", "Mo", "Mo", "Mo", "Mo", "Mo", "Mo", "Mo", "Mo", "Mo", "Mo", "Mo", "Mo", "Mo", "Mo", "Mo", "Mo", "Mo", "Mo", "Mo", "Mo", "Mo", "Mo", "Mo", "Mo", "Mo", "Mo", "Mo", "Mo", "Mo", "Mo", "Mo", "Mo"], "positions_A": [[0.898, 14.304, 19.73], [0.857, 16.169, 18.12], [0.838, 16.185, 21.396], [2.425, 17.111, 19.693], [2.343, 19.027, 18.184], [2.352, 18.942, 21.444], [0.709, 19.904, 19.77], [0.66, 21.77, 18.235], [0.686, 21.767, 21.481], [2.296, 22.696, 19.778], [2.311, 24.525, 18.168], [2.335, 24.598, 21.419], [0.737, 25.506, 19.699], [0.798, 27.397, 18.124], [0.81, 27.36, 21.409], [2.454, 28.3, 19.721], [2.532, 30.203, 18.216], [2.514, 30.143, 21.463], [0.913, 31.097, 19.781], [0.932, 32.936, 18.204], [0.908, 32.988, 21.446], [1.855, 2.185, 15.833], [0.206, 0.003, 15.816], [1.661, 6.531, 15.792], [0.191, 4.36, 15.801], [1.382, 10.893, 15.826], [-0.148, 8.716, 15.793], [1.485, 15.24, 15.784], [-0.227, 13.073, 15.819], [0.068, 17.427, 15.791], [0.0, 2.178, 13.632], [1.616, 0.0, 13.632], [0.0, 6.533, 13.632], [1.616, 4.355, 13.632], [0.0, 10.888, 13.632], [1.616, 8.711, 13.632], [0.0, 15.244, 13.632], [1.616, 13.066, 13.632], [1.616, 17.421, 13.632], [1.616, 2.178, 11.379], [0.0, 0.0, 11.379], [1.616, 6.533, 11.379], [0.0, 4.355, 11.379], [1.616, 10.888, 11.379], [0.0, 8.711, 11.379], [1.616, 15.244, 11.379], [0.0, 13.066, 11.379], [0.0, 17.421, 11.379], [0.0, 2.178, 9.141], [1.616, 0.0, 9.141], [0.0, 6.533, 9.141], [1.616, 4.355, 9.141], [0.0, 10.888, 9.141], [1.616, 8.711, 9.141], [0.0, 15.244, 9.141], [1.616, 13.066, 9.141], [1.616, 17.421, 9.141], [1.616, 2.178, 7.0], [0.0, 0.0, 7.0], [1.616, 6.533, 7.0], [0.0, 4.355, 7.0], [1.616, 10.888, 7.0], [0.0, 8.711, 7.0], [1.616, 15.244, 7.0], [0.0, 13.066, 7.0], [0.0, 17.421, 7.0]]}, "structure_after_dft": {"cell_A": [[3.233, 0.0, 0.0], [-1.616, 19.599, 0.0], [0.0, 0.0, 28.481]], "symbols": ["W", "S", "Se", "W", "S", "Se", "W", "S", "Se", "W", "S", "Se", "W", "S", "Se", "W", "S", "Se", "W", "S", "Se", "Mo", "Mo", "Mo", "Mo", "Mo", "Mo", "Mo", "Mo", "Mo", "Mo", "Mo", "Mo", "Mo", "Mo", "Mo", "Mo", "Mo", "Mo", "Mo", "Mo", "Mo", "Mo", "Mo", "Mo", "Mo", "Mo", "Mo", "Mo", "Mo", "Mo", "Mo", "Mo", "Mo", "Mo", "Mo", "Mo", "Mo", "Mo", "Mo", "Mo", "Mo", "Mo", "Mo", "Mo", "Mo"], "positions_A": [[0.908, 14.3, 19.73], [0.891, 16.171, 18.101], [0.848, 16.184, 21.388], [2.448, 17.111, 19.688], [2.354, 19.025, 18.17], [2.363, 18.938, 21.442], [0.723, 19.905, 19.772], [0.681, 21.764, 18.22], [0.699, 21.767, 21.478], [2.308, 22.689, 19.771], [2.295, 24.534, 18.152], [2.336, 24.598, 21.399], [0.728, 25.518, 19.687], [0.801, 27.424, 18.105], [0.817, 27.359, 21.408], [2.459, 28.306, 19.727], [2.526, 30.197, 18.21], [2.511, 30.143, 21.47], [0.91, 31.095, 19.785], [0.936, 32.937, 18.198], [0.909, 32.986, 21.446], [1.81, 2.19, 15.801], [0.185, -0.0, 15.806], [1.63, 6.541, 15.759], [0.14, 4.368, 15.794], [1.417, 10.894, 15.809], [-0.153, 8.713, 15.786], [1.52, 15.255, 15.789], [-0.176, 13.082, 15.797], [0.08, 17.431, 15.752], [0.0, 2.178, 13.621], [1.616, 0.0, 13.621], [0.0, 6.533, 13.621], [1.616, 4.355, 13.621], [0.0, 10.888, 13.621], [1.616, 8.711, 13.621], [0.0, 15.244, 13.621], [1.616, 13.066, 13.621], [1.616, 17.421, 13.621], [1.616, 2.178, 11.391], [0.0, 0.0, 11.391], [1.616, 6.533, 11.391], [0.0, 4.355, 11.391], [1.616, 10.888, 11.391], [0.0, 8.711, 11.391], [1.616, 15.244, 11.391], [0.0, 13.066, 11.391], [0.0, 17.421, 11.391], [0.0, 2.178, 9.157], [1.616, 0.0, 9.157], [0.0, 6.533, 9.157], [1.616, 4.355, 9.157], [0.0, 10.888, 9.157], [1.616, 8.711, 9.157], [0.0, 15.244, 9.157], [1.616, 13.066, 9.157], [1.616, 17.421, 9.157], [1.616, 2.178, 7.036], [0.0, 0.0, 7.036], [1.616, 6.533, 7.036], [0.0, 4.355, 7.036], [1.616, 10.888, 7.036], [0.0, 8.711, 7.036], [1.616, 15.244, 7.036], [0.0, 13.066, 7.036], [0.0, 17.421, 7.036]]}}], "notes_on_the_results": {"notes": ["the sheet is polar, so its ionisation energy and affinity are those of the side that faces the contact; on the free sheet's far side the vacuum level differs from that side's by −0.71 eV, in r²SCAN", "the sheet is chemically bound, by over 1 J/m², so mixed states may lie in its gap, and the barriers only say where the free sheet's edges would lie"]}, "run_times": ["starting structure from the learned potential PET-MAD, 2 runs (57 to 66 atoms): 33 to 40 s each on 16 vCPUs (AMD EPYC).", "r²SCAN+rVV10 relaxation in our DFT code, 2 runs (57 to 66 atoms): 379 to 669 s each on 16 vCPUs (AMD EPYC).", "r²SCAN+rVV10 single point in our DFT code, 2 runs (57 to 66 atoms): 160 to 756 s each on 16 vCPUs (Intel Xeon).", "r²SCAN+rVV10 single points on the whole and its two parts in our DFT code, 2 runs (57 to 66 atoms): 245 to 323 s each on 16 vCPUs (AMD EPYC, Intel Xeon)."]}